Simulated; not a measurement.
{"formula": "Pu2Br3Cl", "space_group": "C2/m", "property": "Bader charges", "method": {"name": "r²SCAN+U (U = 1 eV on Pu), with Bader's analysis of the density", "program": "our DFT code", "known_error": "In our tests on over 100 crystals, our DFT code's and VASP's mean charges of an element differed by 0.01 e in the median, and by about 0.3 e at most, in perchlorates, where our DFT code's match a calculation with all the electrons."}, "notes": ["A Bader charge is not an oxidation state: in a salt it's usually smaller, and in an alloy it also counts how the atoms share the space.", "Our own script averages the atoms' charges, and gives any maximum of the density on a bond between two like atoms of a non-metal or metalloid to those atoms.", "The values leave out spin–orbit coupling.", "The remaining notes are on the crystal's structure and ground state.", "In our tests, r²SCAN+U put plutonium's dihalides, Pu₂Cl₅ and Pu₂Br₅ 40 to 110 meV per atom below mixtures of the metal and the trihalide. That is doubtful, since a study of the phase diagram of Pu and PuCl₃ found no lower chloride (Los Alamos report LADC-5728).", "The ground state's two gaps alone don't show whether spin–orbit coupling has inverted the bands.", "With spin–orbit coupling a gap in r²SCAN+U is usually too narrow, unless the bands are inverted, so it needn't be nearer the real one than the gap without.", "r²SCAN+U can choose the wrong magnetic order, or give one to a crystal that really has none."], "caution": "The crystal's structure or ground state is in some doubt; see the notes after the results.", "values": {"mean_charges_e": {"Pu": 1.53, "Br": -0.75, "Cl": -0.82}, "mean_basin_volumes_Å3": {"Pu": 24.9, "Br": 39.9, "Cl": 28.8}}, "structure": {"cell": {"a": 17.1, "b": 4.634, "c": 11.359, "beta": 115.26}, "sites": [["Pu", "4i", 0.1126, 0, 0.4251], ["Pu", "4i", 0.3561, 0, 0.17], ["Br", "4i", 0.1604, 0, 0.0147], ["Br", "4i", 0.2824, 0, 0.3893], ["Br", "4i", 0.4478, 0, 0.7661], ["Cl", "4i", 0.0747, 0, 0.6563]], "relaxed_in": "r²SCAN+U (U = 1 eV on Pu)", "starting_structure": "a calculated one from the Alexandria database"}, "ground_state": {"method": "r²SCAN+U", "program": "our DFT code", "energy_above_hull_meV_per_atom": 0, "magnetic_order": "ferromagnetic"}, "notes_on_the_results": {"notes": ["The basins leave out 3% of the cell, where the density is under 0.001 electrons per bohr³.", "The remaining notes are on the crystal's structure and ground state.", "The lowest calculated mixture of competing phases rests on the fitted energy of Pu, with which that metal's compounds can be off by 1 eV for each of its atoms. Alloys and other metal-rich compounds of Pu are left out in r²SCAN+U, and one of them might lower the mixture.", "The ground state's moments on plutonium are the spins alone, without the orbital moments that spin–orbit coupling brings. The real moments on plutonium, and their order, may be quite different, or they may vanish."]}, "run_times": {"this_property": ["Our DFT code, r²SCAN+U single point with Bader charges (12 atoms, 108 k-points, spin-polarised): 1.9 min on 16 vCPUs (Intel Xeon)."]}}